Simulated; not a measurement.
{"formula": "MgIn2S4", "space_group": "Imma", "property": "relaxed structure and ground state", "method": {"name": "vdW-DF3-opt2", "program": "VASP 6.6.1", "in_general": "The crystal is relaxed with density functional theory in VASP, a plane-wave PAW code, using vdW-DF3-opt2, a nonlocal van der Waals functional, with spin. DFT starts from a learned potential's guess (PET-MAD or PET-OMat) where that lies near the starting structure, and from the starting structure too where the guess goes far. A few collinear magnetic orders are tried wherever a moment survives, and the relaxation keeps the starting symmetry unless such an order lowers it. All this is at 0 K, for perfectly ordered crystals, without zero-point energy, spin–orbit coupling or a Hubbard U. VASP gives the energies, forces and stresses, and our own optimiser moves the atoms and the cell, with the stress corrected for the finite cutoff.", "caveats": ["The real crystal is a cubic spinel that is mostly inverse, with Mg and In mixed on the octahedral sites. This is an ordered model of the wholly inverse one, in Imma, whose a and b axes lie at 45° to the cube's."]}, "values": {"volume_Å3_per_atom": 22.29, "density_g_per_cm3": 4.07, "formation_energy_eV_per_atom": -0.89, "band_gap_eV": 0.92, "least_direct_gap_eV": 0.92, "magnetic_order": "none"}, "structure": {"cell": {"a": 7.665, "b": 7.586, "c": 10.734}, "sites": [["Mg", "4a", 0, 0, 0], ["In", "4c", 0.25, 0.25, 0.25], ["In", "4e", 0, 0.25, 0.6149], ["S", "8h", 0, 0.0117, 0.2407], ["S", "8i", 0.2265, 0.25, 0.0079]], "relaxed_in": "vdW-DF3-opt2", "starting_structure": "a guess, made by putting its elements into the structure of NiFe2O4 from the Materials Project", "before_relaxation": {"space_group": "Imma", "cell": {"a": 7.584, "b": 7.587, "c": 10.657}, "sites": [["Mg", "4a", 0, 0, 0], ["In", "4c", 0.25, 0.25, 0.25], ["In", "4e", 0, 0.25, 0.6225], ["S", "8h", 0, 0.0135, 0.2477], ["S", "8i", 0.2404, 0.25, 0.0084]]}}, "notes_on_the_results": {"notes": ["Relaxed MgIn₂S₄: space group Imma, 14 atoms in the primitive cell, 22.29 Å³ per atom, 4.07 g/cm³", "Neighbours: Mg has 6 S (4 at 2.57 and 2 at 2.59 Å) [MgS₆ octahedron, angles 85 to 95°]. In1 has 6 S (2 at 2.60 and 4 at 2.64 Å) [InS₆ octahedron, angles 85 to 95°]. In2 has 4 S (2 at 2.48 and 2 at 2.52 Å) [InS₄ tetrahedron, angles 104 to 116°]. S1 has 3 In (1 at 2.52 and 2 at 2.64 Å) and 1 Mg at 2.59 Å. S2 has 2 In at 2.48 and 2.60 Å and 2 Mg at 2.57 Å. The shortest Mg–Mg distance is 3.79 Å, Mg–In 3.80 Å and In–In 3.83 Å.", "Formation energy: −0.890 eV per atom, from hcp Mg (space group P6_3/mmc), tetragonal In (space group I4/mmm) and orthorhombic S₈ (space group Fddd).", "Magnetism: no moments survive from a start with parallel spins.", "Band gap (vdW-DF3-opt2): 0.92 eV, direct, at Γ."]}, "run_times": {"this_calculation": ["The learned potential PET-MAD, first guess at the structure, which DFT may not use (14 atoms): 12 s on 4 vCPUs (Intel Xeon).", "VASP, vdW-DF3-opt2 single point, 2 runs (14 atoms): 83 s (16 k-points, spin-polarised, light settings) and 4.8 min (72 k-points) on 16 vCPUs.", "The learned potential PET-OMat, finite-difference Hessian to precondition DFT's relaxation (14 atoms): 10 s on 4 vCPUs (AMD EPYC).", "VASP, vdW-DF3-opt2 relaxation (14 atoms, 3×3×3 k-mesh, 3 steps): 4.3 min on 16 vCPUs (AMD EPYC).", "VASP, vdW-DF3-opt2 single point with band energies (14 atoms, 72 k-points, bands at 125 k-points): 9.9 min on 16 vCPUs (AMD EPYC).", "Together these used 5.5 vCPU-hours."]}}